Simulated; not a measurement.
{"formula": "Rb2BaBi2O7", "space_group": "I4/mmm", "property": "orbital make-up of the electronic states", "method": {"name": "r²SCAN, with Löwdin's projections of the states", "program": "our DFT code", "known_error": "In our tests on 61 crystals, our DFT code and VASP agreed within 0.05 eV on a centre and 1 point on a share nine times in ten, but another choice of orbitals often changes a share by 10 to 60% of itself, and typically moves a centre by 0.1 eV, or by 0.3 for an early metal's d and 0.7 for a metal's p."}, "notes": ["Our DFT code projects the states on free atoms' orbitals, made orthogonal by Löwdin's method, and our own script averages over energy, so counts and shares are approximate.", "A shell's centre is the mean energy of the middle 80% of its filled states, over all its element's atoms, and its marks are the means around their 10% and 90% points. Its count includes its share of the bonds, so a formally empty shell has one too.", "What a shell has below the lowest energy that is counted, as in the 2s bands of N, O and F, is left out, so its count can be short.", "Densities of states are of both spins, and are converged to about 5%, except beside narrow peaks and in dips. Those at the Fermi level are averaged over about 0.1 eV, so beside a steep edge they take in its tail.", "The empty d shell of Rb isn't projected on, though those of Ca, Sr and Ba are. So the other atoms' figures take in part of that weight, and can read up to about a fifth higher than they would beside one of those three.", "The rest of the states lies in shells that aren't named, such as most elements' outer s, or in no orbital, as between the atoms. Most metals' empty p shells aren't projected on, so their neighbours' counts and shares take in part of that weight.", "The empty d shell of Ba is projected on for the shares, and not for the counts.", "The d shell of Ba is wide enough to take in part of the neighbours' states, so its weight at the Fermi level can be too high.", "These states are calculated without spin–orbit coupling, which would split Ba 5p, Bi 6p and Rb 4p."], "caution": "The crystal's structure or ground state is in some doubt; see the notes after the results.", "values": {"filled_shells": {"Rb 4p": {"electrons_per_atom": 6.0, "centre_eV": -8.86, "lower_mark_eV": -9.1, "upper_mark_eV": -8.7}, "Ba 5p": {"electrons_per_atom": 5.9, "centre_eV": -9.95, "lower_mark_eV": -10.1, "upper_mark_eV": -8.8}, "Bi 6s": {"electrons_per_atom": 1.0, "centre_eV": -8.57, "lower_mark_eV": -10.5, "upper_mark_eV": -5.6}, "Bi 6p": {"electrons_per_atom": 1.1, "centre_eV": -3.67, "lower_mark_eV": -6.7, "upper_mark_eV": -1.7}, "O 2p": {"electrons_per_atom": 5.1, "centre_eV": -1.42, "lower_mark_eV": -4.7, "upper_mark_eV": -0.3}}, "states_at_the_fermi_level_per_eV_per_atom": null, "mean_states_per_eV_per_atom_in_ranges_from_the_fermi_level": {"−1.5 to 0 eV": 1.29, "−0.3 to 0 eV": 0.68, "0 to 0.3 eV": 0.044, "0 to 1.5 eV": 0.035}, "shares_at_the_fermi_level_percent": {"O 2p": 96, "Bi 6s": 1, "the rest": 2}, "states_at_the_fermi_level_per_eV_per_atom_of_its_element": null}, "structure": {"cell": {"a": 4.247, "c": 22.662}, "sites": [["Rb", "4e", 0, 0, 0.1918], ["Ba", "2a", 0, 0, 0], ["Bi", "4e", 0, 0, 0.4042], ["O", "2b", 0, 0, 0.5], ["O", "4e", 0, 0, 0.3159], ["O", "8g", 0, 0.5, 0.0845]], "relaxed_in": "r²SCAN", "starting_structure": "a calculated one from the Alexandria database"}, "ground_state": {"method": "r²SCAN", "program": "our DFT code", "energy_above_hull_meV_per_atom": 1, "magnetic_order": "none"}, "notes_on_the_results": {"notes": ["Energies are from the Fermi level, and states are counted down to −12 eV, or −17 for Rb 4p, Ba 5p and Bi 6s. A shell may have gaps between its marks, so its centre is a mean and needn't be a level. Weight in a distant band can pull a mark far out, and the centre too.", "No value is given for the states at the Fermi level, since the states vary too steeply with energy there for an average to describe them.", "Within 1.5 eV of the Fermi level the density of states, per eV and atom and averaged over about 0.1 eV, is highest (1.99) at −0.45 eV. It stays above half of that from −1.43 to −0.28 eV. Within 1.5 eV of the Fermi level it is lowest (0.031) at +0.65 eV.", "The remaining notes are on the crystal's structure and ground state.", "The ground state's bands, in r²SCAN, touch or overlap only slightly, and that functional can close a real gap."]}, "run_times": {"this_property": ["Our DFT code, r²SCAN single point with density of states, 2 runs (12 atoms, 9×9×9 k-mesh, 16×16×16 k-mesh for the density of states): 14 to 49 s each on 16 vCPUs.", "Of these, the runs added for the analysis of the shells (methods run: r²SCAN) used 13 vCPU-minutes.", "Of these, the runs added for the analysis of the Fermi level (methods run: r²SCAN) used 3.7 vCPU-minutes.", "A calculation may also rest on runs that weren't added for it."]}}